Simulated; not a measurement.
{"material": "amorphous C₉₅H₅ at 3.389 g/cm³", "nominal_atomic_percent": {"C": 95.0, "H": 5.0}, "how_its_cells_were_made": "Learned potentials (NEPs) cooled 6 melts of about 104 atoms (starting temperature 4000 K) at 35 to 560 K/ps, at the stated density. Of several coolings of each, the amorphous one of lowest energy was annealed by the learned potential PET-MAD. The amorphous ones were 6 from NEP89. VASP, in r²SCAN+rVV10 without spin, then relaxed each glass's atoms at 0 K. Springs hindered gas molecules from forming while it was hot. The density is an input. So fast a quench leaves far more dangling bonds than a real film has, and the composition may really crystallise or unmix.", "cell": "Number 1 of 6. One cell's values scatter about the glass's.", "atoms_in_the_cell": {"C": 100, "H": 6}, "structure": {"method": "A learned potential's quench, last relaxed in r²SCAN+rVV10 by our DFT code.", "cubic_cell_side_angstrom": 8.394, "positions_angstrom": {"C": [[0.41, 0.56, 6.57], [5.11, 7.83, 2.37], [4.44, 6.8, 7.0], [3.17, 6.65, 4.51], [2.43, 0.46, 1.84], [7.7, 0.46, 5.57], [7.46, 6.1, 5.01], [6.67, 5.44, 1.03], [0.75, 4.14, 6.74], [4.89, 5.03, 5.05], [0.01, 3.96, 4.03], [1.79, 4.78, 5.83], [2.31, 0.49, 4.94], [0.46, 6.66, 7.25], [3.1, 6.28, 7.29], [5.22, 0.74, 0.21], [7.19, 8.01, 0.65], [4.6, 6.21, 4.23], [7.3, 1.86, 7.7], [2.94, 1.87, 4.99], [7.06, 1.26, 2.67], [1.16, 3.68, 8.21], [6.52, 8.25, 6.4], [3.54, 4.29, 2.63], [2.81, 0.22, 7.11], [0.48, 5.96, 2.17], [4.81, 2.12, 0.52], [3.32, 5.01, 8.16], [2.55, 7.49, 8.12], [4.62, 7.96, 0.91], [5.07, 2.01, 6.35], [6.54, 8.34, 2.12], [5.0, 6.35, 2.83], [2.31, 2.52, 6.13], [6.35, 1.69, 3.97], [7.33, 4.85, 4.58], [4.07, 8.11, 6.23], [2.77, 3.92, 3.83], [1.62, 5.86, 1.18], [5.48, 0.58, 4.39], [7.7, 3.78, 2.64], [0.81, 2.77, 6.1], [6.54, 2.43, 6.46], [7.52, 6.13, 7.29], [1.42, 4.61, 4.25], [1.18, 7.0, 0.07], [4.1, 2.44, 7.59], [1.68, 0.02, 6.15], [7.71, 8.24, 2.99], [2.75, 3.53, 1.6], [5.43, 2.89, 4.04], [0.81, 2.14, 2.1], [3.35, 1.37, 2.67], [6.49, 3.87, 6.45], [0.37, 7.57, 2.2], [7.78, 2.43, 1.93], [3.91, 3.96, 7.3], [7.3, 1.85, 5.13], [1.65, 8.05, 2.85], [4.31, 0.31, 3.48], [1.22, 0.5, 3.95], [3.45, 8.02, 4.75], [1.29, 1.17, 1.09], [1.45, 2.07, 8.21], [0.15, 2.62, 4.72], [0.34, 8.09, 0.86], [6.67, 6.62, 0.22], [5.29, 5.79, 6.36], [1.1, 5.94, 3.61], [5.65, 4.57, 0.36], [6.09, 4.16, 4.9], [2.73, 1.76, 7.39], [3.95, 2.41, 1.76], [5.25, 0.55, 5.91], [7.27, 2.79, 0.52], [7.74, 4.58, 7.19], [2.15, 4.49, 0.58], [7.88, 4.9, 1.6], [3.78, 3.96, 5.02], [2.51, 2.36, 3.71], [6.58, 0.5, 7.96], [3.16, 7.75, 1.06], [8.3, 8.18, 4.36], [2.93, 3.88, 6.15], [5.09, 6.79, 0.07], [0.32, 6.77, 4.72], [2.82, 6.47, 1.9], [1.19, 6.98, 5.99], [8.11, 4.0, 0.21], [4.74, 3.34, 2.73], [2.36, 6.13, 5.92], [2.29, 6.76, 3.28], [4.39, 2.58, 5.09], [4.47, 5.45, 0.64], [5.86, 3.15, 0.59], [1.08, 1.94, 3.59], [0.35, 1.81, 7.19], [5.38, 4.53, 7.19], [6.63, 6.61, 6.16], [3.99, 5.61, 2.03]], "H": [[5.21, 6.94, 4.7], [6.07, 8.08, 4.25], [6.69, 3.93, 2.93], [5.98, 5.88, 2.7], [5.51, 3.81, 2.15], [0.1, 8.24, 7.32]]}}, "density": {"method": "It's an input.", "g_per_cm3": 3.39}, "pressure": {"method": "The static pressure at that density, in r²SCAN+rVV10 by our DFT code.", "known_error": "It was within 1.5 GPa of VASP's in 19 films. It depends on the quench, and isn't a prediction of a deposited film's stress.", "caution": "Some of these results are doubtful; see the notes after them.", "gpa": 20.1, "notes_on_the_results": {"caution": ["At this density the quenched network is strongly compressed, so the values below aren't those of a film that is free of stress."]}}, "thermal_conductivity": {"method": "Calculated by the harmonic theory of Allen and Feldman, in r²SCAN+rVV10 without spin, by our plane-wave PAW DFT code. That relaxed the cell's atoms again at its volume, to 0.003 eV/Å, and found its force constants by perturbation theory, at 500 eV and the k-point (¼, ¼, ¼). They were interpolated to 4×4×4 wavevectors. The long-ranged forces of the Born charges are left out in this cell, where the filled and empty levels at that k-point, which may be a defect's, lie within 0.5 eV, and the levels there are smeared by 0.05 eV. A mode's diffusivity sums its couplings to the others by the heat flux, and we gave that sum's delta function a Gaussian's standard deviation of 3.1 meV, which is four spacings of the lower half of the modes. The modes have Bose–Einstein statistics, and the structure is frozen at every temperature. Anharmonicity, the long free paths of sound waves, any electrons' heat and a film's interfaces are left out.", "known_error": "It failed its check, and can read far too low. For 17 films of silicon nitride, silicon and carbon at room temperature, it gave a median 0.7 of the measured value, and 0.4 to 1.0 for eight in ten. It told them apart no better than one constant does. Hydrogenated silicon came out at a third of the measured value, and a bulk diamond-like carbon at under a tenth. Three carbon films read 0.8 to 1.5 at room temperature, and 0.4 to 0.9 at 100 K.", "cautions": ["Some of these results are doubtful; see the notes after them."], "at_300_k_w_per_m_k": 2.76, "along_x_y_and_z_at_300_k_w_per_m_k": [2.83, 2.8, 2.65], "by_temperature_w_per_m_k": {"100 K": 0.502, "150 K": 1.06, "200 K": 1.67, "250 K": 2.25, "300 K": 2.76, "400 K": 3.56, "500 K": 4.09, "600 K": 4.46}, "notes_on_the_results": {"cautions": ["In this cell, halving or doubling the Gaussian changes the value at 300 K by 24%.", "In this cell, halving or doubling the Gaussian changes the value at 100 K by 62%."]}}, "run_times": ["r²SCAN+rVV10 relaxation, perturbation theory and Allen–Feldman sums in our DFT code (106 atoms): 265 s on 16 vCPUs (AMD EPYC)."]}